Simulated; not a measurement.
{"material": "amorphous Ge₇₂Si₁₅Bi₁₃ oxide", "family": "optical oxide films and glasses", "design": {"base": "Ge", "second": "Bi", "second_percent": 13, "third": "Si", "third_percent": 15, "fourth": null, "fourth_percent": 0}, "nominal_atomic_percent": {"Bi": 4.43, "Ge": 24.53, "O": 65.93, "Si": 5.11}, "method": "One cell of this glass, which learned potentials quenched from the melt and DFT then relaxed. One cell's values scatter about the glass's. Springs kept the hot anions from pairing. So fast a quench leaves more disorder than a real glass has, and the composition may really crystallise or unmix. VASP then calculated the cells in r²SCAN+rVV10 at one k-point, without spin. A cell counts as relaxed if no force is over 0.15 eV/Å. A learned potential proposes how the ions follow a strain or a field, and directions in which it slides are pinned. That can leave one cell's modulus a fifth too high. The moduli are Voigt's averages, an upper bound. Neighbours are counted within 1.32 times the cation's usual distance to its three nearest anions, and their means are over the cations. The mean bond length averages each kind of bond's median. The formation energy is from the elements' crystals and molecules, whose runs had their own cutoff and k-meshes, with no correction. The electrons' responses are plain r²SCAN's. The spectrum is of independent electrons on a finer mesh, with the empty bands raised by HSE06's shift. Tauc's line is fitted where α is 30,000 to 200,000 per cm, and no gap is given where it ends well below the cells' lowest transitions. The index is at 633 nm, from ε∞ in a finite field, with that spectrum's dispersion.", "check_against_measurements": {"summary": "Against measurements on dense films and bulk glasses of oxides and oxynitrides, this method's mean error, and its root-mean-square error in a change, were: density 1% low and 5% (45 cases); Young's modulus 18% low and 21% (29 cases); index 1% high and 3% (34 cases); dielectric constant κ 3% low and 37% (76 cases); Tauc gap 13% low and 23% (31 cases, and 1 with no value). Over amorphous materials of all sorts, they were 1% high and 2% for 50 bond lengths, and 1% high and 13% for 53 coordination numbers. No formation energy or thermal conductivity was compared.", "properties": {"density": {"bar": "met", "least_change_taken_as_resolved": "12%"}, "Young's modulus": {"bar": "missed, with an error in a change of 21% (23% among films), against a bar of 11% and 64% for predicting no change", "least_change_taken_as_resolved": "26%"}, "refractive index": {"bar": "missed, with an error in a change of 4.1% among films, against a bar of 3.5% and 19% for predicting no change", "least_change_taken_as_resolved": "7%"}, "dielectric constant κ": {"bar": "missed, with an error in a change of 37% (45% among films), against a bar of 15% and 90% for predicting no change", "least_change_taken_as_resolved": "57%"}, "Tauc gap": {"bar": "missed, with an error in a change of 23%, against a bar of 9% and 39% for predicting no change", "least_change_taken_as_resolved": "26%"}, "mean bond length": {"bar": "missed, with an error in a change of 2.7% among films, against a bar of 2% and 22% for predicting no change", "least_change_taken_as_resolved": "4%"}, "mean coordination number": {"bar": "missed, with an error in a change of 13% (15% among films), against a bar of 10% and 69% for predicting no change", "least_change_taken_as_resolved": "17%"}}}, "atoms_in_the_cell": {"Bi": 4, "Ge": 24, "O": 64, "Si": 5}, "density_g_per_cm3": 4.167, "youngs_modulus_gpa": 50.577, "mean_coordination": 4.152, "mean_bond_length_angstrom": 1.815, "formation_energy_ev_per_atom": -1.886, "bulk_modulus_gpa": 37.761, "shear_modulus_gpa": 19.807, "failures": [], "structure_from_the_learned_potential": {"cubic_cell_side_angstrom": 11.484, "positions_angstrom": {"Bi": [[3.918, 7.903, 4.811], [9.815, 9.835, 7.519], [7.67, 2.614, 4.865], [9.006, 7.344, 4.66]], "Ge": [[0.153, 3.758, 2.249], [1.276, 7.889, 8.304], [5.45, 5.095, 3.45], [4.085, 3.952, 5.905], [4.097, 0.216, 2.195], [5.737, 9.143, 1.986], [2.638, 2.423, 8.021], [7.956, 1.724, 11.004], [5.39, 2.924, 1.212], [6.516, 4.139, 7.749], [2.534, 5.973, 2.089], [3.314, 6.972, 10.568], [10.246, 6.932, 9.977], [4.469, 4.059, 9.944], [0.831, 0.474, 2.016], [1.395, 5.042, 6.764], [7.568, 6.724, 1.538], [10.153, 10.963, 11.365], [9.333, 4.491, 0.005], [6.872, 11.247, 8.632], [4.658, 10.502, 6.889], [7.841, 7.0, 8.068], [1.679, 11.08, 7.037], [6.363, 10.901, 4.331]], "O": [[6.94, 9.745, 3.146], [3.649, 2.599, 9.431], [3.147, 10.869, 6.126], [10.439, 5.246, 10.352], [1.176, 5.022, 1.578], [1.81, 0.881, 8.207], [0.904, 2.222, 1.962], [4.715, 7.977, 10.372], [6.617, 8.063, 0.919], [0.296, 11.373, 0.46], [10.036, 9.766, 5.138], [6.226, 7.595, 8.22], [5.211, 3.688, 4.619], [2.058, 7.08, 3.451], [6.31, 9.919, 9.656], [7.001, 2.751, 6.868], [3.868, 5.057, 2.636], [4.61, 4.09, 0.182], [10.023, 10.488, 9.728], [3.509, 2.38, 6.499], [10.819, 7.719, 11.391], [11.209, 4.887, 6.375], [0.402, 11.439, 5.922], [0.075, 8.377, 2.241], [9.099, 5.229, 4.789], [5.61, 9.795, 5.57], [9.581, 9.737, 1.029], [5.042, 6.212, 4.843], [7.534, 1.097, 9.449], [1.856, 6.726, 7.143], [6.157, 4.007, 9.461], [2.976, 7.001, 0.773], [5.431, 0.307, 7.742], [9.169, 7.345, 2.048], [9.699, 2.8, 5.452], [11.092, 7.092, 4.521], [11.281, 11.414, 3.328], [4.477, 8.348, 2.886], [11.064, 7.489, 8.539], [4.885, 4.689, 7.284], [1.983, 7.846, 9.867], [10.066, 3.925, 1.481], [8.582, 7.328, 9.625], [11.453, 4.089, 3.929], [9.138, 0.816, 0.395], [7.777, 5.346, 7.559], [1.077, 9.325, 4.442], [1.193, 9.535, 7.727], [1.619, 3.855, 8.038], [2.586, 4.787, 5.494], [4.072, 1.855, 1.631], [6.541, 1.818, 0.509], [4.284, 9.222, 8.04], [8.801, 7.857, 6.88], [2.412, 11.274, 2.36], [4.931, 0.26, 3.745], [7.548, 0.483, 4.927], [4.967, 10.518, 1.198], [3.488, 5.49, 9.674], [6.831, 6.249, 3.039], [8.705, 3.214, 10.528], [6.271, 3.837, 2.392], [7.937, 5.522, 0.346], [7.887, 10.557, 7.429]], "Si": [[11.388, 10.496, 4.661], [0.657, 7.947, 3.682], [10.352, 4.243, 5.132], [5.417, 8.679, 9.113], [10.262, 8.32, 1.289]]}}, "structure_relaxed_by_dft": {"cubic_cell_side_angstrom": 11.426, "positions_angstrom": {"Bi": [[3.923, 7.842, 4.851], [9.746, 9.759, 7.433], [7.667, 2.584, 4.847], [8.919, 7.289, 4.603]], "Ge": [[0.165, 3.753, 2.249], [1.281, 7.872, 8.237], [5.486, 5.088, 3.477], [4.089, 3.902, 5.881], [4.079, 0.214, 2.207], [5.7, 9.064, 1.976], [2.634, 2.411, 7.995], [7.889, 1.721, 10.93], [5.346, 2.95, 1.225], [6.521, 4.058, 7.752], [2.552, 5.967, 2.121], [3.278, 6.966, 10.531], [10.206, 6.912, 9.901], [4.451, 4.067, 9.898], [0.814, 0.465, 1.979], [1.408, 5.036, 6.71], [7.544, 6.682, 1.497], [10.065, 10.889, 11.294], [9.306, 4.466, 11.414], [6.827, 11.217, 8.543], [4.604, 10.459, 6.833], [7.773, 6.952, 8.026], [1.638, 11.05, 6.973], [6.371, 10.802, 4.315]], "O": [[6.935, 9.622, 3.14], [3.645, 2.586, 9.407], [3.097, 10.807, 6.044], [10.421, 5.225, 10.285], [1.198, 5.014, 1.59], [1.79, 0.874, 8.18], [0.893, 2.214, 1.922], [4.664, 7.993, 10.348], [6.581, 8.01, 0.873], [0.281, 11.301, 0.425], [9.933, 9.724, 5.09], [6.15, 7.53, 8.19], [5.252, 3.643, 4.617], [2.062, 7.055, 3.493], [6.278, 9.887, 9.574], [7.007, 2.669, 6.866], [3.887, 5.06, 2.689], [4.542, 4.121, 0.208], [9.927, 10.421, 9.654], [3.476, 2.333, 6.452], [10.8, 7.713, 11.301], [11.151, 4.897, 6.36], [0.338, 11.426, 5.885], [0.102, 8.323, 2.233], [9.021, 5.156, 4.759], [5.574, 9.701, 5.546], [9.516, 9.673, 1.041], [5.121, 6.172, 4.906], [7.462, 1.143, 9.356], [1.896, 6.726, 7.068], [6.16, 3.974, 9.472], [2.956, 7.005, 0.798], [5.365, 0.34, 7.672], [9.159, 7.264, 2.014], [9.7, 2.752, 5.465], [11.028, 7.058, 4.527], [11.178, 11.367, 3.281], [4.448, 8.258, 2.885], [11.011, 7.433, 8.44], [4.868, 4.589, 7.306], [1.939, 7.831, 9.824], [10.009, 3.953, 1.502], [8.535, 7.317, 9.569], [11.422, 4.069, 3.935], [9.031, 0.783, 0.405], [7.757, 5.291, 7.528], [1.046, 9.31, 4.443], [1.137, 9.513, 7.668], [1.623, 3.856, 7.999], [2.61, 4.774, 5.445], [4.045, 1.876, 1.695], [6.46, 1.834, 0.474], [4.221, 9.174, 7.986], [8.709, 7.81, 6.816], [2.39, 11.206, 2.355], [4.932, 0.231, 3.75], [7.566, 0.443, 4.893], [4.944, 10.458, 1.199], [3.48, 5.506, 9.601], [6.839, 6.263, 3.036], [8.712, 3.174, 10.45], [6.29, 3.857, 2.371], [7.89, 5.485, 0.293], [7.815, 10.51, 7.326]], "Si": [[11.284, 10.469, 4.624], [0.654, 7.916, 3.693], [10.306, 4.214, 5.13], [5.363, 8.65, 9.065], [10.238, 8.27, 1.274]]}}, "run_times": ["melt and quench on the learned potential PET-MAD-S 1.6 (with VASP's single points, to correct its pressure), 6 runs (97 to 102 atoms): 7,227 to 9,920 s each on 4 vCPUs (AMD EPYC).", "r²SCAN+rVV10 relaxation in VASP, 6 runs (97 to 102 atoms): 932 to 3,173 s each on 16 vCPUs (AMD EPYC, Intel Xeon).", "r²SCAN response to a field in VASP, 4 runs (97 to 102 atoms): 3,054 to 3,350 s each on 16 vCPUs (AMD EPYC).", "r²SCAN response to a field in VASP (again, by damped steps, as the Born charges had missed their sum rule), 2 runs (97 atoms): 3,081 to 3,467 s each on 16 vCPUs (AMD EPYC, Intel Xeon).", "r²SCAN+rVV10 force constants in VASP, 3 runs (97 atoms): 1,759 to 2,244 s each on 16 vCPUs (AMD EPYC, Intel Xeon).", "r²SCAN+rVV10 elastic constants in VASP, 6 runs (97 to 102 atoms): 1,637 to 3,330 s each on 16 vCPUs (AMD EPYC).", "HSE06 levels in VASP, 4 runs (97 to 102 atoms): 251 to 344 s each on 16 vCPUs (AMD EPYC, Intel Xeon).", "r²SCAN optical spectrum in VASP, 4 runs (97 to 102 atoms): 641 to 776 s each on 16 vCPUs (AMD EPYC, Intel Xeon).", "r²SCAN response to a field in VASP (again, by damped steps, as the Born charges had missed their sum rule), with no result: 6,748 s on 16 vCPUs (AMD EPYC)."]}